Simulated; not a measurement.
{"formula": "Sr3PbNiO6", "space_group": "R-3c", "property": "lattice thermal conductivity", "of": {"temperature_K": 300}, "method": {"name": "the phonons' Boltzmann equation with three-phonon, four-phonon and isotope scattering but none by spins, and wave-like tunnelling between branches, on forces from r²SCAN+U", "program": "The DFT code, phono3py 4.13 and FourPhonon 1.3, with our own scripts for the force constants", "known_error": "In our test of r²SCAN near 300 K on 44 crystals that are bonded in three dimensions, it lay typically 13% above single crystals' measured values and 50% above polycrystals', and one in ten was off by a factor of 2. None of those was a metal or a magnet, or held hydrogen."}, "notes": ["The crystal is taken as perfectly ordered, and any mixing of its elements on one kind of site, as in a solid solution, would usually lower the conductivity, and greatly if their masses differ widely.", "The conductivity is a mean over directions, for the perfect lattice as it is at 0 K, whether or not that survives to this temperature.", "The force constants were fitted to the forces in 32 randomly displaced supercells, with Born charges found by perturbation theory with PBEsol+U, on the crystal as relaxed in that, with a U of 6.2 eV on Ni.", "The strongest bonds set the cubic forces' share, which says little of a loosely held atom.", "The carriers' medians are weighted by the heat that each mode carries, and that of the free path needn't be the product of the other two. These medians follow whichever modes still carry the heat, so more scattering can raise them.", "Branches are counted from the lowest at each wavevector.", "The phonons' mesh has 375 wavevectors, and a listed mode's share of the heat is that of all its equivalent wavevectors together. The modes nearest Γ also stand for the longer waves that the mesh misses, so their shares, and those of the lowest frequencies, depend on the mesh.", "Tunnelling between branches is in the conductivity, and is left out of the shares of the heat and of the medians.", "The heat capacity and the diffusivity too are the vibrations' alone.", "Wavevectors q are in the reciprocal axes of the conventional cell.", "The vibrations are calculated without spin–orbit coupling, which can shift them with such heavy atoms.", "The remaining notes are on the crystal's structure and ground state.", "In our tests on oxides of divalent Mn or Ni, the gap in r²SCAN with a U was mostly too narrow, by up to 1.8 eV.", "r²SCAN+U can choose the wrong magnetic order, or give one to a crystal that really has none."], "values": {"conductivity_W_per_m_K": 4.4, "conductivity_by_axis_W_per_m_K": {"a": 3.8, "b": 3.8, "c": 5.7}, "isotopically_pure_conductivity_W_per_m_K": 4.4, "conductivity_in_100_nm_grains_W_per_m_K": 3.1, "conductivity_by_axis_within_one_100_nm_grain_W_per_m_K": {"a": 2.6, "b": 2.6, "c": 4.0}, "frequency_below_which_heat_is_carried_in_100_nm_grains_cm-1": {"50%": 69, "90%": 209}, "percent_of_heat_by_the_lowest_three_branches_in_100_nm_grains": 64, "lattice_thermal_diffusivity_mm2_per_s": 1.8, "isochoric_heat_capacity_MJ_per_m3_K": 2.52, "heat_carriers": {"median_free_path_nm": 35, "median_speed_km_per_s": 2.8, "median_lifetime_ps": 10, "percent_of_heat_capacity_that_carries_half_the_heat": 0.68}, "frequency_below_which_heat_is_carried_cm-1": {"50%": 52, "90%": 161}, "percent_of_heat_by_frequency_cm-1": {"0 to 50": 46, "50 to 100": 35, "100 to 150": 9, "150 to 200": 3, "200 to 250": 2, "250 to 300": 2, "over 300": 3}, "percent_of_heat_by_branch": {"1": 22, "2": 26, "3": 26, "4": 3, "5": 3, "6": 1, "7 to 66": 17}, "modes_that_carry_the_most_heat": [{"branch": 3, "at": "q = (1/5, 0, 0)", "equivalent_wavevectors": 6, "frequency_cm-1": 41, "speed_km_per_s": 5.0, "lifetime_ps": 24, "percent_of_heat": 6.3}, {"branch": 3, "at": "q = (0, 0, 1/5)", "equivalent_wavevectors": 2, "frequency_cm-1": 35, "speed_km_per_s": 5.9, "lifetime_ps": 49, "percent_of_heat": 4.5}, {"branch": 2, "at": "q = (1/5, 0, 0)", "equivalent_wavevectors": 6, "frequency_cm-1": 23, "speed_km_per_s": 3.0, "lifetime_ps": 47, "percent_of_heat": 4.3}, {"branch": 1, "at": "q = (1/5, 0, 0)", "equivalent_wavevectors": 6, "frequency_cm-1": 22, "speed_km_per_s": 2.8, "lifetime_ps": 43, "percent_of_heat": 3.5}, {"branch": 2, "at": "q = (1/5, 0, 1/5)", "equivalent_wavevectors": 6, "frequency_cm-1": 33, "speed_km_per_s": 3.3, "lifetime_ps": 34, "percent_of_heat": 3.2}, {"branch": 3, "at": "q = (1/5, 0, 1/5)", "equivalent_wavevectors": 6, "frequency_cm-1": 52, "speed_km_per_s": 5.0, "lifetime_ps": 14, "percent_of_heat": 2.9}, {"branch": 2, "at": "q = (0, 1/5, 1/5)", "equivalent_wavevectors": 6, "frequency_cm-1": 34, "speed_km_per_s": 3.3, "lifetime_ps": 32, "percent_of_heat": 2.9}, {"branch": 3, "at": "q = (0, 1/5, 1/5)", "equivalent_wavevectors": 6, "frequency_cm-1": 49, "speed_km_per_s": 4.8, "lifetime_ps": 15, "percent_of_heat": 2.8}], "heat_capacity_weighted_anharmonic_linewidth_percent_of_frequency": 2.4, "cubic_forces_at_classical_thermal_displacements_percent_of_harmonic": 16, "four_phonon_percent_of_heat_carrying_phonons_scattering": 4, "tunnelling_percent_of_conductivity": 10}, "structure": {"cell": {"a": 9.711, "c": 11.369}, "sites": [["Sr", "18e", 0.3723, 0, 0.25], ["Pb", "6a", 0, 0, 0.25], ["Ni", "6b", 0, 0, 0], ["O", "36f", 0.0202, 0.1766, 0.3836]], "relaxed_in": "r²SCAN+U (U = 2.4 eV on Ni)", "starting_structure": "a calculated one from the Materials Project"}, "ground_state": {"method": "r²SCAN+U", "program": "dft", "energy_above_hull_meV_per_atom": 0, "magnetic_order": "antiferromagnetic"}, "notes_on_the_results": {"notes": ["The forces are those of the antiferromagnetic state that was calculated, at 0 K. Its spins then have less symmetry than the crystal, so the fit averages the force constants over their domains, and misses the harmonic forces by 0.3%. Heat that the spins carry is left out, and so is their scattering of phonons. That scattering would lower the lattice's part, above all where the spins are disordered. In our test at 300 K, MnF₂, MnO and MnTe, and NiO and Fe₂O₃ with a U, came out at 0.7 to 1.4 times their measured conductivities, but Cr₂O₃ at 3.4 times.", "The conductivity would be 4% higher without four-phonon scattering, and unchanged in the relaxation-time approximation.", "Our own correction for the longest sound waves, which phono3py's mesh samples poorly, gives 14% of the conductivity.", "The grains' walls are taken to scatter every phonon. The conductivity in grains includes 0.42 W/(m K) of tunnelling, which was calculated again with the walls' scattering added to the modes' widths. The values by axis within one grain include tunnelling.", "Tunnelling isn't calculated again for the mean values without four-phonon scattering and with one isotope of each element, but is held at 0.43 W/(m K).", "By the fitted force constants, the lowest optical mode at Γ is 84 cm⁻¹, moving the atoms mostly perpendicular to c, with 74% of its kinetic energy on Pb and 19% on Sr; and the lowest mode of the waves that double the cell, at q = (1/2, 0, 1/2), is 61 cm⁻¹, moving the atoms mostly perpendicular to c, with 47% of its kinetic energy on Pb, 35% on Sr and 12% on O. A mode can be low because its atoms are heavy, so these shares needn't show which atom is held most loosely.", "A separate calculation of its harmonic spectrum, by frozen waves, found no imaginary mode at its own wavevectors."]}, "run_times": {"this_property": ["Drawing of randomly displaced supercells: 3 s on 4 vCPUs (AMD EPYC).", "r²SCAN+U single point, 36 runs (spin-polarised): from 51 s (132 atoms, 4 k-points) to 6.8 min (220 atoms, 2×2×2 k-mesh) on 16 vCPUs (AMD EPYC), summing to 87 min.", "PBEsol+U single point, 2 runs (44 atoms, spin-polarised): 13 s (16 k-points) and 40 s (72 k-points) on 16 vCPUs (AMD EPYC).", "PBEsol+U relaxation (44 atoms, 16 k-points, spin-polarised, 6 steps): 22 s on 16 vCPUs (AMD EPYC).", "PBEsol+U single point with band energies, 2 runs (44 atoms, 72 k-points, spin-polarised): 47 s (bands at 20 k-points) and 72 s (bands at 69 k-points) on 16 vCPUs (AMD EPYC).", "PBEsol+U DFPT permittivity and Born charges with their ground state (44 atoms, 40 k-points, further k-points of its own for the field's response, spin-polarised): 4.5 min on 16 vCPUs (AMD EPYC).", "phono3py and FourPhonon, phonon Boltzmann transport with three-phonon scattering and randomly sampled four-phonon processes, after a fit of force constants to given forces (22 atoms, 375 three-phonon q-points): 8.0 min on 16 vCPUs (AMD EPYC).", "Together these used 27 vCPU-hours."]}}